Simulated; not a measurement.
{"formula": "Mn2V2O7", "space_group": "C2/m", "property": "surface energy and band edges", "of": {"face": "(1 1 0)", "termination": "O, with O at 0.10 Å and Mn at 0.53 Å beneath it as cut"}, "method": {"name": "r²SCAN+U (U = 1.7 eV on Mn and 1 eV on V) on a slab, with HSE06 for the band edges that are marked so", "program": "dft", "known_error": "Magnets with a gap are untested, and on ten faces of other crystals ionisation energies were on average 0.8 eV too low in r²SCAN and 0.4 eV off in HSE06, and up to 1.7 and 1.1 too low. No slab in those tests had a U."}, "notes": ["The slab was started in the crystal's magnetic order, and no other was tried at the face.", "The moments are sizes, for each element's outermost atoms, however deep those lie. Each is within a sphere whose radius is about 0.4 of its atom's shortest bond, so a change in that bond at the face changes the value by that alone.", "The cut breaks 14.8 Mn–O (2.16 to 2.25 Å) and 7.4 V–O (2.49 Å) bonds per nm², for the two new faces together.", "With a U, the d or f electrons at a face may have several states, and no other was sought.", "The slab is bare and stoichiometric. A learned potential (PET-OMat) chose its cut and starting positions, from which r²SCAN+U relaxed it, with its middle held. A reconstruction may have been missed.", "The remaining notes are on the crystal's structure and ground state.", "In our tests on oxides of divalent Mn or Ni, the gap in r²SCAN with a U was mostly too narrow, by up to 1.8 eV.", "r²SCAN+U can choose the wrong magnetic order, or give one to a crystal that really has none."], "structure": {"cell": {"a": 6.583, "b": 8.743, "c": 4.983, "beta": 102.82}, "sites": [["Mn", "4g", 0, 0.311, 0], ["V", "4i", 0.2394, 0, 0.4013], ["O", "2c", 0, 0, 0.5], ["O", "4i", 0.4134, 0, 0.7189], ["O", "8j", 0.2324, 0.1624, 0.21]], "relaxed_in": "r²SCAN+U (U = 1.7 eV on Mn and 1 eV on V)", "starting_structure": "a measured one from the Crystallography Open Database", "slab": {"atoms": 44, "thickness_A": 20.7, "surface_cell": {"a": 4.98, "b": 5.47, "gamma": 82.3}}}, "values": {"surface_energy_J_per_m2": 0.58, "ionisation_energy_eV": 6.15, "electron_affinity_eV": 4.86, "ionisation_energy_hse06_eV": 6.69, "electron_affinity_hse06_eV": 4.51, "gap_at_face_eV": 1.29, "tensile_surface_stress_averaged_over_directions_N_per_m": 1.9, "outer_atoms_move_out_from_slab_middle_A": {"O": 0.06}, "moment_within_spheres_of_topmost_atoms_μB": {"Mn": 4.08}, "their_moment_within_spheres_in_the_crystal_μB": {"Mn": 4.14}}, "measured": ["Measured on Mn2V2O7 (phase not stated): electron affinity 3.9 eV (intrinsically n-doped film, UPS and optical gap).", "Measured on Mn2V2O7 (phase not stated): ionisation energy 5.5 eV (film, n-type, undoped, UPS).", "Measured on Mn2V2O7 (phase not stated): ionisation energy 5.5 eV (n-type film, UPS).", "Measured on Mn2V2O7 (phase not stated): ionisation energy 5.5 eV (film, UPS)."], "ground_state": {"method": "r²SCAN+U", "program": "dft", "energy_above_hull_meV_per_atom": 0, "magnetic_order": "ferromagnetic"}, "notes_on_the_results": {"notes": ["The remaining notes are on the crystal's structure and ground state.", "The gap depends on the magnetic order: on the k-points of the final runs in r²SCAN+U, an order with opposed spins at +0.5 meV per Mn has a gap about 0.3 eV wider than the given order's."]}, "run_times": {"this_property": ["The learned potential PET-OMat, first guess at the structure, which DFT may not use (11 atoms): 14 s on 4 vCPUs (AMD EPYC).", "The learned potential PET-OMat, screening and relaxations of candidate slabs, 3 runs (at most 96 atoms): from 91 s (1 face) to 7.4 min (14 faces) on 16 vCPUs (AMD EPYC), summing to 11 min.", "r²SCAN+U relaxation in a fixed cell, 6 runs (spin-polarised, cell with vacuum): from 27 s (33 atoms, 12 k-points, 5 steps) to 92 s (66 atoms, 9 k-points, 7 steps) on 16 vCPUs (AMD EPYC), summing to 4.4 min.", "r²SCAN+U single point, 8 runs (spin-polarised, cell with vacuum): from 15 s (33 atoms, 9 k-points) to 57 s (66 atoms, 12 k-points) on 16 vCPUs (AMD EPYC), summing to 4.3 min.", "r²SCAN+U single point, 4 runs (spin-polarised): from 16 s (11 atoms, 100 k-points) to 24 s (33 atoms, 6 k-points, cell with vacuum) on 4 vCPUs (AMD EPYC), summing to 74 s.", "r²SCAN+U single point with band energies, 3 runs (spin-polarised, cell with vacuum): from 92 s (44 atoms, 20 k-points, bands at 38 k-points) to 2.5 min (66 atoms, 12 k-points, bands at 29 k-points) on 16 vCPUs (AMD EPYC), summing to 5.8 min.", "r²SCAN+U single point with band energies (11 atoms, 75 k-points, bands at 1 k-point, spin-polarised): 10 s on 4 vCPUs (AMD EPYC).", "HSE06 single point with band energies (11 atoms, 75 k-points, bands at 7 k-points, spin-polarised): 26 s on 16 vCPUs (AMD EPYC).", "HSE06 single point, 3 runs (spin-polarised, cell with vacuum): from 84 s (33 atoms, 6 k-points) to 2.7 min (44 atoms, 6 k-points) on 16 vCPUs (AMD EPYC), summing to 5.7 min.", "Together these used 8.4 vCPU-hours.", "These runs were for 3 cuts of its faces together."]}}